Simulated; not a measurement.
{"formula": "ZrNbAg", "space_group": "P4/nmm", "property": "electric field gradients and quadrupole couplings", "method": {"name": "r²SCAN", "program": "dft", "known_error": "In our tests on 74 crystals, 83 quadrupole couplings of various elements lay typically 10% from the measured ones, and within 25% four times in five, though small ones can be far off."}, "notes": ["The gradients are for atoms at rest. Vzz is the tensor's principal value of largest size. A coupling is the size of eQVzz/h, for the isotope's tabulated quadrupole moment Q (Stone, IAEA, INDC(NDS)-0833, 2021)."], "caution": "Some of these results are doubtful; see the notes after them.", "structure": {"origin_choice": 2, "cell": {"a": 3.425, "c": 9.833}, "sites": [["Zr", "2c", 0.25, 0.25, 0.2463], ["Nb", "2c", 0.25, 0.25, 0.576], ["Ag", "2c", 0.25, 0.25, 0.9243]], "relaxed_in": "r²SCAN", "starting_structure": "a calculated one from the Alexandria database"}, "values": {"sites": {"Zr": {"Vzz_1e21_V_per_m2": 2.01, "asymmetry": 0.0, "isotope": "91Zr", "quadrupole_coupling_size_MHz": 8.56, "highest_NQR_line_MHz": 2.57}, "Nb": {"Vzz_1e21_V_per_m2": 5.52, "asymmetry": 0.0, "Vzz_axis": "along c", "isotope": "93Nb", "quadrupole_coupling_size_MHz": 42.7, "highest_NQR_line_MHz": 7.12}, "Ag": {"Vzz_1e21_V_per_m2": -4.06, "asymmetry": 0.0}}}, "ground_state": {"method": "r²SCAN", "program": "dft", "energy_above_hull_meV_per_atom": 8, "magnetic_order": "none"}, "notes_on_the_results": {"notes": ["By Löwdin's projections, Nb's d orbitals hold 4.42 electrons, and dxy + dx²−y² − (dxz + dyz)/2 − dz² is +0.02, with z along the axis of Vzz. These counts move charge from anions to cations, so they compare only between sites with like neighbours, and to about 0.03 electron. A positive imbalance makes Vzz more positive, but uneven p orbitals, which aren't counted, often outweigh it.", "At Zr and Ag, a coarser mesh of k-points may change the gradient by up to a quarter, or by 0.04 × 10²¹ V/m² where it is small."]}, "run_times": {"this_property": ["r²SCAN single point with electric field gradients (6 atoms, 3,468 k-points): 10 s on 16 vCPUs (AMD EPYC).", "r²SCAN single point with electric field gradients (6 atoms, 1,568 k-points): 17 s on 4 vCPUs (AMD EPYC).", "r²SCAN single point (6 atoms, 768 k-points): 13 s on 4 vCPUs (AMD EPYC).", "Together these used 4.7 vCPU-minutes."]}}